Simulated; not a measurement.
{"formula": "CaIn2Sb", "space_group": "P4/mmm", "property": "optical response and colour of a metal", "method": {"name": "r²SCAN+rVV10", "program": "dft", "known_error": "In our tests on 21 metals, its reflectance near 633 nm missed the measured one by 4 percentage points in the median, but by 19 to 28 in copper, TiN and AuAl₂, and in an earlier test by 38 in VN."}, "notes": ["The spectrum is that of independent particles, without local fields or spin–orbit coupling. The free electrons' damping isn't calculated, but taken as 0.1 eV. The transitions between bands are smeared by 0.1 eV, and their lifetimes, which would smooth peaks and dips, are left out.", "A reflectance is a flat surface's at normal incidence, and the colour is that of its mirror reflection in daylight. They and ε are means over polarisations. The film is free-standing and has that mean ε, and the sunlight is AM1.5G. The sphere is far smaller than the wavelength, and a value for a range is a mean over photon energy.", "The lowest plasmon is taken as the first energy at which ε₁ rises through zero with an ε₂ under 2, or under 5 if that zero is sharp. The strongest peak of energy loss can lie far higher. Over 8 eV ε₁ often grazes zero, so the plasmon can be many eV wide, and another zero could have counted. Its energy hasn't been tested against measurement."], "values": {"unscreened_plasma_energy_of_free_electrons_eV": 6.37, "least_unscreened_plasma_energy_over_polarisations_eV": 6.08, "polarisation_of_plasmon_and_onset": "along c", "lowest_plasmon_eV": 11.89, "interband_onset_eV": null, "reflectance_percent": {"450 nm": 67, "550 nm": 72, "633 nm": 75, "650 nm": 74}, "permittivity_at_633_nm": {"ε1": -19, "ε2": 20}, "interband_ε2": {"0.5 eV": 84, "0.75 eV": 83, "1 eV": 54, "1.25 eV": 30, "1.5 eV": 25, "2 eV": 18, "3 eV": 9.5, "5 eV": 4.6}, "plasmonic_quality_−ε1/ε2_at_633_nm": 0.94, "colour_CIELAB": {"L*": 88, "a*": 1, "b*": 4, "C*": 4}, "sunlight_absorbed_by_an_opaque_piece_percent": 24, "daylight_through_a_10_nm_film_percent": 23, "width_of_hyperbolic_range_eV": 0.0, "absorption_of_a_small_sphere_in_water_um2_per_um3": {"400 to 700 nm": 15, "700 to 1350 nm": 2.8}, "mean_interband_ε2_from_800_to_2500_nm": 55}, "structure": {"cell": {"a": 4.549, "c": 5.107}, "sites": [["Ca", "1a", 0, 0, 0], ["In", "2e", 0, 0.5, 0.5], ["Sb", "1c", 0.5, 0.5, 0]], "relaxed_in": "r²SCAN+rVV10", "starting_structure": "a calculated one from the Alexandria database"}, "ground_state": {"method": "r²SCAN+rVV10", "program": "dft", "energy_above_hull_meV_per_atom": 91, "magnetic_order": "none"}, "notes_on_the_results": {"notes": ["The free electrons' plasma energy is 6.37 eV (6.1 across c and 6.9 along c). The plasmon is given for light polarised along c, where the crystal conducts best. With the transitions between bands, the lowest plasmon lies at 11.89 eV, where that polarisation's ε₁ rises through zero and ε₂, with the free electrons' part, is 0.27.", "For light polarised along c, the ε₂ of the transitions between bands is already over 1 at 0.3 eV, the lowest energy that is looked at, so no onset is given. A clear window, in which it stays under 1 just above the plasmon, is looked for only where the plasmon lies under 5 eV.", "The absorption of a small sphere of it in water has no strong, clear peak between 0.5 and 5 eV, but rises to 113 μm² per μm³ by 5 eV. The sphere's plasmon needs ε₁ near −3.5 and a small ε₂."]}, "run_times": {"this_property": ["r²SCAN+rVV10 single point with independent-particle optics (4 atoms, 588 k-points, 294-point k-mesh for the optics, 62 bands, k·p interpolation between the k-points): 36 s on 4 vCPUs (AMD EPYC)."]}}